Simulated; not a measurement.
{"formula": "ZnS", "space_group": "F-43m", "property": "elastic stiffness", "method": {"name": "r²SCAN, from the stresses under strains of about 1% with the atoms relaxed, at 0 K", "program": "dft", "known_error": "In our tests of r²SCAN on semiconductors and insulators without moments, the bulk modulus was typically 6% from the measured one (167 crystals), and the shear modulus 4%, mostly too high (57)."}, "notes": ["The constants are the independent ones, in Voigt's notation.", "The first three moduli are a polycrystal's, as Hill's means of Reuss's and Voigt's bounds, and they give the sound speeds and the Debye temperature. The hydrostatic bulk modulus is a single crystal's, in the limit of zero pressure. The minimum conductivity is Cahill's estimate of what vibrations alone would carry in the same solid fully disordered, at high temperature, and isn't the crystal's.", "An elastically stable crystal can still have unstable vibrations.", "The remaining notes are on the crystal's structure and ground state.", "The gap in r²SCAN is typically 20 to 30% too narrow, by our tests."], "structure": {"cell": {"a": 5.39}, "sites": [["Zn", "4a", 0, 0, 0], ["S", "4c", 0.25, 0.25, 0.25]], "relaxed_in": "r²SCAN", "starting_structure": "a measured one from the Crystallography Open Database"}, "values": {"bulk_modulus_GPa": 78.5, "shear_modulus_GPa": 35.8, "young_modulus_GPa": 93.1, "poisson_ratio": 0.3, "elastically_stable": true, "elastic_constants_GPa": {"C11": 107, "C12": 64.1, "C44": 50.1}, "density_g_per_cm3": 4.13, "hydrostatic_bulk_modulus_GPa": 78.5, "bulk_modulus_bounds_GPa": [78.5, 78.5], "shear_modulus_bounds_GPa": [32.8, 38.7], "universal_anisotropy_index": 0.9, "bulk_over_shear_modulus": 2.2, "young_moduli_along_x_y_z_GPa": [59.5, 59.5, 59.5], "linear_compressibilities_along_x_y_z_per_TPa": [4.24, 4.24, 4.24], "longitudinal_sound_speed_km_per_s": 5.53, "transverse_sound_speed_km_per_s": 2.94, "mean_sound_speed_km_per_s": 3.29, "debye_temperature_K": 363, "minimum_lattice_thermal_conductivity_W_per_m_K": 0.87}, "measured": ["The measured bulk modulus is 76.9 GPa (quoted by Cardona et al., arXiv:0911.5022, 2009).", "The measured isotropic shear modulus is 30.9 GPa (quoted by Toher et al., arXiv:1611.05714, 2016).", "The measured isotropic Young's modulus is 87.6 GPa, on a polycrystal (Williangham et al., 1983).", "The measured isotropic Poisson's ratio is 0.318, on a polycrystal (Williangham et al., 1983).", "The measured hardness is 1.75 GPa, a Knoop hardness (quoted by Ogawa et al., Sensors, 2025).", "The measured longitudinal speed of sound is 5.4 km/s, from the elastic moduli and density (assessed by Schmitt, Treatise on Geophysics, 2015).", "The measured transverse speed of sound is 2.78 km/s, from the shear modulus and density (assessed by Schmitt, Treatise on Geophysics, 2015).", "The measured Debye temperature is 339 K, from the low-temperature heat capacity (Birch, Journal of Physics C: Solid State Physics, 1975).", "The measured elastic constants are C₁₁ = 104.6 GPa, C₁₂ = 65.3 GPa and C₄₄ = 46.1 GPa, at room temperature, on a single crystal (quoted by Yousefpour and Bhattacharya, arXiv:2612.09144, 2026).", "Crystals usually soften as they warm, so a modulus that is measured at room temperature tends to lie below the true one at 0 K.", "A hardness depends on the load, and on the sample's defects and grain size.", "Measured: C11 104.6 GPa (cubic, 293 K).", "Measured: C11 102 GPa (cubic).", "Measured: C11 102 GPa (sphalerite, single crystal, 298 K).", "Measured: C12 65.3 GPa (cubic, 293 K).", "Measured: C12 65.4 GPa (cubic, single crystal, 93 K).", "Measured: C12 65.3 GPa (single crystal, 300 K).", "Measured: C44 43.6 GPa (cubic, single crystal).", "Measured: C44 46.2 GPa (cubic ZnS structure).", "Measured: C44 44.83 GPa (cubic, single crystal, 300 K, ultrasonic).", "Measured: Debye temperature 346 K (from elastic constants, from measured elastic constants).", "Measured: Debye temperature 315 K (cubic, 300 K).", "Measured: Poisson's ratio 0.318 (isotropic average of measured elastic constants).", "Measured: Poisson's ratio 0.32 (295 K, Voigt-Reuss-Hill average of measured elastic constants).", "Measured: Poisson's ratio 0.32 (polycrystal, 298 K, multispectral grade, vapor deposited).", "Measured: Young's modulus 74.5 GPa (Cleartran).", "Measured: Young's modulus 74.5 GPa (zinc blende).", "Measured: Young's modulus 75 GPa (zincblende).", "Measured: bulk modulus 77.1 GPa (sphalerite, 298 K, adiabatic).", "Measured: bulk modulus 76.5 GPa (cubic, single crystal, 293 K, from single-crystal elastic constants).", "Measured: bulk modulus 77 GPa (zincblende).", "Measured: density 4.079 g/cm³ (cubic, single crystal, 302 K).", "Measured: density 4.09 g/cm³ (α, cubic, 293 K).", "Measured: density 4.09 g/cm³ (sphalerite).", "Measured: longitudinal speed of sound 5.36 km/s (sphalerite).", "Measured: longitudinal speed of sound 5.51 km/s (β).", "Measured: shear modulus 31.2 GPa (β).", "Measured: shear modulus 31.5 GPa (sphalerite, 298 K).", "Measured: shear modulus 31.5 GPa (sphalerite, 298 K, isotropic average).", "Measured: transverse speed of sound 2.56 km/s (sphalerite).", "Measured: transverse speed of sound 2.776 km/s (295 K, Voigt-Reuss-Hill average of measured elastic constants)."], "ground_state": {"method": "r²SCAN", "program": "dft", "energy_above_hull_meV_per_atom": 0, "magnetic_order": "none"}, "run_times": {"this_property": ["r²SCAN relaxation in a fixed cell for the elastic constants, 2 runs (2 atoms, 432 k-points, 3 steps): 7 to 14 s each on 4 vCPUs (Intel Xeon)."]}}